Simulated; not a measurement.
{"formula": "Cu2MgAlSe4", "space_group": "I-42m", "property": "magnetic ground state among collinear orders", "method": {"name": "r²SCAN", "program": "dft", "known_error": "On metals with no moment on V to Ni or in an f shell in our tests, it told rightly whether a magnet has a net moment or is an antiferromagnet in 4 of 7, gave moments to 7 of 18 that have no magnetic order, and made weak magnets' moments several times too large. Its competing phases and elements may have used any of our builds. Put on one zero, their energies agreed within 0.13 meV per atom in nine of ten, but about one magnetic run in fifty ended in another state."}, "notes": ["The moments are spins alone, and a site's is that within a sphere whose radius is about 0.4 of its atom's shortest bond."], "caution": "Some of these results are doubtful; see the notes after them.", "values": {"magnetic_order": "ferromagnetic", "kind_of_order_is_decided_in_this_method": false, "net_moment_μB_per_formula_unit": 0.58, "magnetisation_T": 0.037, "site_moments_μB": {"Cu": 0.15, "Se": 0.04}, "spin_polarisation_at_fermi_level_percent": -30, "list_of_orders": [{"order": "parallel spins", "energy_meV_per_magnetic_atom": 0}, {"order": "no moments", "energy_meV_per_magnetic_atom": 1.1}]}, "structure": {"cell": {"a": 5.645, "c": 11.297}, "sites": [["Cu", "4d", 0, 0.5, 0.25], ["Mg", "2a", 0, 0, 0], ["Al", "2b", 0, 0, 0.5], ["Se", "8i", 0.2376, 0.2376, 0.3698]], "relaxed_in": "r²SCAN", "starting_structure": "a calculated one from the Alexandria database"}, "ground_state": {"method": "r²SCAN", "program": "dft", "energy_above_hull_meV_per_atom": 33}, "notes_on_the_results": {"notes": ["By their coarse meshes of k-points, the list's energies can be several meV off.", "The polarisation is averaged over about 0.1 eV, and is negative since it favours the minority spin.", "The magnetic order is undecided, since the lowest states are too close to rank with confidence. One of them has no moments, and the values are for another. DFT often gives a metal weak moments that the real one lacks, so this one's may not be real.", "This is the lowest state found from seven collinear starts. The list's distances and energies, per Cu, are from rougher runs with fewer k-points, on the structure relaxed from parallel spins. With the full k-points, and relaxed only where that promised a gain, the best other state lies 3.3 meV per Cu higher.", "It isn't a half-metal: the majority spin has a gap of 2.08 eV, but the Fermi level lies 0.23 eV below it."]}}